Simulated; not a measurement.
{"formula": "Na4GeSe4·14H2O", "space_group": "C2", "property": "refractive index and optical absorption", "method": {"name": "r²SCAN+rVV10 by independent particles, moved to HSE06's gap, without excitons, local fields, phonons or spin–orbit coupling", "program": "dft", "known_error": "In our tests on 54 crystals with direct gaps over 1.2 eV, it missed the refractive index measured below the gap by 3% on average, while Abbe numbers were about a quarter too high, and absorption near the edge was often only half the measured."}, "notes": ["Local fields would lower the index and the absorption most for light polarised perpendicular to its layers. In our tests on four layered semiconductors, that index less the one within the layers was 0.2 to 0.6 too high, so a large birefringence may be half the real one, and a small one many times too small or of the wrong sign.", "The onsets share the error of HSE06's gap. In our tests on 150 semiconductors to which it gave 1 to 4 eV, HSE06 missed the measured gap by 0.3 eV on average, and was up to about 1 eV too narrow in ionic ones.", "The remaining notes are on the crystal's structure and ground state.", "The gap in r²SCAN+rVV10 is typically 20 to 30% too narrow, by our tests."], "caution": "Some of these results are doubtful; see the notes after them.", "values": {"refractive_index_at_long_wavelengths": 1.76, "electronic_permittivity": 3.1, "refractive_index_at_589_nm": 1.81, "refractive_index_at_589_nm_by_polarisation": {"at 30° from c": 1.8, "at 13° from a": 1.82, "along b": 1.82}, "birefringence_at_long_wavelengths": 0.017, "birefringence_at_589_nm": 0.018, "abbe_number": 20, "onset_of_direct_absorption_at_1_per_μm_eV": 3.72, "onset_above_band_gap_eV": 0.29, "onset_of_direct_absorption_at_10_per_μm_eV": 3.98, "direct_absorption_at_589_nm_per_μm": 0, "efficiency_of_an_ideal_solar_cell_0.5_μm_thick_by_direct_absorption_percent": 0.6}, "structure": {"cell": {"a": 12.746, "b": 10.876, "c": 8.043, "beta": 107.72}, "sites": [["Na", "4c", 0.1445, 0, 0.5898], ["Na", "4c", 0.1659, 0.2955, 0.3211], ["Ge", "2a", 0, 0.7152, 0], ["O", "4c", 0.0072, 0.0229, 0.3069], ["O", "4c", 0.0298, 0.2836, 0.8159], ["O", "4c", 0.141, 0.7858, 0.5533], ["O", "4c", 0.1416, 0.2147, 0.5785], ["O", "4c", 0.1709, 0.151, 0.0929], ["O", "4c", 0.1869, 0.4916, 0.4779], ["O", "4c", 0.2229, 0.437, 0.1416], ["H", "4c", 0.0386, 0.9674, 0.2379], ["H", "4c", 0.0104, 0.1042, 0.2604], ["H", "4c", 0.0404, 0.3729, 0.8294], ["H", "4c", 0.0823, 0.247, 0.9199], ["H", "4c", 0.091, 0.2439, 0.6399], ["H", "4c", 0.1034, 0.7298, 0.6119], ["H", "4c", 0.1139, 0.7662, 0.4297], ["H", "4c", 0.1213, 0.5334, 0.4025], ["H", "4c", 0.1514, 0.0636, 0.0845], ["H", "4c", 0.1693, 0.4898, 0.0599], ["H", "4c", 0.1804, 0.4984, 0.5941], ["H", "4c", 0.213, 0.241, 0.6592], ["H", "4c", 0.248, 0.1506, 0.095], ["H", "4c", 0.2345, 0.9022, 0.9306], ["Se", "4c", 0.0484, 0.5893, 0.7946], ["Se", "4c", 0.1504, 0.8408, 0.1378]], "relaxed_in": "r²SCAN+rVV10", "starting_structure": "a measured one from the Crystallography Open Database"}, "ground_state": {"method": "r²SCAN+rVV10", "program": "dft", "energy_above_hull_meV_per_atom": 0, "magnetic_order": "none"}, "notes_on_the_results": {"notes": ["Every transition is moved up by 0.70 eV, which makes the least direct gap 3.46 eV, as in HSE06. The band gap in HSE06 is 3.43 eV, and without phonons nothing is absorbed between the two.", "The transition across r²SCAN+rVV10's least direct gap, at Γ, is weak: its Kane energy 2|p|²/m is 0.02 eV, as a mean over polarisations. That is summed over the 2 transitions within about 0.03 eV of the lowest. The first transition at that point whose mean Kane energy is 1 eV or more lies 0.33 eV higher.", "Some polarisation reaches 1 per μm at 3.63 eV, and at 3.84 eV all of them do, a spread of 0.21 eV. The first polarisation lies at 52° from c and the last along b, 90° apart.", "Up to 10 eV, the mean ε₂, smoothed by 0.1 eV, has peaks of 1.4 at 4.2 eV, 4.6 at 6.4 eV, 3.5 at 7.2 eV and 4.2 at 7.9 eV.", "Spin–orbit coupling, which is left out, narrows the band gap by 0.06 eV, and may move the onsets by as much.", "The remaining notes are on the crystal's structure and ground state.", "Its volume ends 5% smaller than in the measured structure from which it began. The calculation leaves out thermal and zero-point expansion."]}, "run_times": {"this_property": ["HSE06 single point with band energies (51 atoms, 18 k-points, bands at 5 k-points): 66 s on 16 vCPUs (AMD EPYC).", "r²SCAN+rVV10 single point with independent-particle optics (51 atoms, 40 k-points, 20-point k-mesh for the optics, 240 bands, k·p interpolation between the k-points): 51 s on 16 vCPUs (AMD EPYC).", "r²SCAN+rVV10 single point with independent-particle optics (51 atoms, 40 k-points, 1 k-point for the optics, 73 empty bands): 35 s on 16 vCPUs (AMD EPYC).", "Together these used 41 vCPU-minutes."]}}